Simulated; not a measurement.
{"formula": "Ba(N3)Br", "space_group": "P2_1/m", "property": "band gap", "method": {"name": "HSE06, without phonons or spin–orbit coupling, but for the values that name the coupling", "program": "dft"}, "notes": ["The change that spin–orbit coupling makes to the gap is from HSE06 made self-consistent with it.", "Coordinates of k are in the reciprocal axes of the conventional cell.", "The remaining notes are on the crystal's structure and ground state.", "r²SCAN makes azides too stable beside N₂. So an azide can seem stable though the real one would release energy by giving off N₂."], "structure": {"cell": {"a": 5.712, "b": 4.57, "c": 8.107, "beta": 101}, "sites": [["Ba", "2e", 0.1812, 0.25, 0.2503], ["N", "2e", 0.1438, 0.25, 0.8825], ["N", "2e", 0.3472, 0.25, 0.8713], ["N", "2e", 0.5482, 0.25, 0.8618], ["Br", "2e", 0.7361, 0.25, 0.4457]], "relaxed_in": "r²SCAN", "starting_structure": "a calculated one, made by putting other elements into a structure from the Materials Project or the Crystallography Open Database and relaxing it with the learned potential PET-OMat"}, "values": {"band_gap_eV": 5.2, "gap_type": "indirect, but nearly direct", "valence_top_at": "Γ", "conduction_bottom_at": "zone-boundary point k = (0, 0, 0.5)", "least_direct_gap_eV": 5.22, "least_direct_gap_at": "zone-boundary point k = (0, 0, 0.5)", "band_gap_with_spin_orbit_eV": 5.08, "least_direct_gap_with_spin_orbit_eV": 5.09}, "ground_state": {"method": "r²SCAN", "program": "dft", "energy_above_hull_meV_per_atom": 30, "band_gap_eV": 4.44, "magnetic_order": "none"}, "notes_on_the_results": {"on_the_method": {"known_error": "In our tests on ten ionic halides to which it gave 4 to 6 eV, HSE06 was 1.1 to 2.6 eV narrower than the measured band gap."}}, "run_times": {"this_property": ["HSE06 single point with band energies (10 atoms, 24 k-points, bands at 4 k-points): 12 s on 16 vCPUs (Intel Xeon).", "r²SCAN+SOC single point with band energies (10 atoms, 36 k-points, with a search for the band edges over many further k-points): 7 s on 16 vCPUs (Intel Xeon).", "HSE06+SOC single point with band energies (10 atoms, 24 k-points, bands at 1 k-point): 26 s on 16 vCPUs (Intel Xeon).", "Together these used 12 vCPU-minutes."]}}